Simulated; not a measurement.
{"formula": "GdHTe", "space_group": "P-6m2", "property": "relaxed structure and formation energy", "method": {"name": "r²SCAN", "program": "dft", "known_error": "On compounds other than oxides and halides in our tests, it missed measured formation enthalpies by 0.06 eV per atom and volumes by 1.6% on average. Its competing phases and elements may have used any of our builds. Put on one zero, their energies agreed within 0.13 meV per atom in nine of ten, but about one magnetic run in fifty ended in another state."}, "notes": ["A learned potential took the relaxation's first steps, and DFT finished it. No distortion of lower symmetry was looked for, except any that an order of spins or orbitals brings, so the crystal may be unstable against one.", "The values with spin–orbit coupling rest on a further run, with no atom moved and the spins started along c. All the others leave it out.", "The hull is built from a list of measured and predicted phases of these elements, in the same method. Most of those were relaxed by a learned potential and then loosely by DFT, which in a few left the potential's cell as it was.", "The formation energy leaves out zero-point energy, which matters with so much hydrogen.", "Our list of phases has no other structure of this formula, so none was compared.", "Its gap is called direct or indirect in the zone of the magnetic cell, which is twice as large as the crystal's primitive cell and folds its bands.", "The gap in r²SCAN is typically 20 to 30% too narrow, by our tests.", "With spin–orbit coupling a gap in r²SCAN is usually too narrow, so it needn't be nearer the real one than the gap without.", "r²SCAN can choose the wrong magnetic order, or give one to a crystal that really has none."], "values": {"formation_energy_eV_per_atom": -1.333, "energy_above_hull_meV_per_atom": 0, "cohesive_energy_eV_per_atom": 4.21, "band_gap_eV": 1.97, "gap_is_direct": false, "least_direct_gap_eV": 2.06, "density_g_per_cm3": 7.86, "volume_Å3_per_atom": 20.14, "magnetic_order": "antiferromagnetic", "kind_of_order_is_decided_in_this_method": true, "net_moment_μB_per_formula_unit": 0.0, "formation_energy_with_spin_orbit_eV_per_atom": -1.328, "band_gap_with_spin_orbit_eV": 1.86, "dimensions_of_bonding": 3, "is_polar": false, "nearest_neighbours_Å": {"Gd–H": 2.33, "Gd–Te": 3.16}, "neighbours": {"Gd": "3 H at 2.33 Å and 6 Te at 3.16 Å [GdH₃Te₆ tricapped trigonal prism]", "H": "3 Gd at 2.33 Å", "Te": "6 Gd at 3.16 Å"}, "lowest_mixture_of_other_formulas": [{"formula": "Gd2Te3", "space_group": "Fddd", "share_of_atoms": 0.556, "formation_energy_eV_per_atom": -1.658, "structure_is_by_analogy": true}, {"formula": "GdH3", "space_group": "P-3c1", "share_of_atoms": 0.444, "formation_energy_eV_per_atom": -0.674, "structure_is_from": "the Materials Project"}], "energy_above_that_mixture_meV_per_atom": -112}, "structure": {"cell": {"a": 4.044, "c": 4.265}, "sites": [["Gd", "1a", 0, 0, 0], ["H", "1c", "1/3", "2/3", 0], ["Te", "1f", "2/3", "1/3", 0.5]], "relaxed_in": "r²SCAN", "before_relaxation": {"source": "a calculated one, made by putting other elements into a structure from the Materials Project or the Crystallography Open Database and relaxing it with the learned potential PET-OMat", "space_group": "P-6m2", "cell": {"a": 4.034, "c": 4.272}, "sites": [["Gd", "1a", 0, 0, 0], ["H", "1c", "1/3", "2/3", 0], ["Te", "1f", "2/3", "1/3", 0.5]]}}, "notes_on_the_results": {"notes": ["Through its 3 H and 6 Te, Gd shares faces with 8 Gd, and corners with 12 Gd.", "The formation energy is relative to ferromagnetic hcp Gd, H₂ molecules and trigonal Te.", "The relaxed crystal is itself among the listed phases, one built by analogy with a form of GdHSe."]}, "run_times": {"relaxation_and_ground_state": ["r²SCAN single point, 15 runs (spin-polarised): from 3 s (3 atoms, 150 k-points, light settings) to 11 s (6 atoms, 405 k-points) on 4 vCPUs (AMD EPYC), summing to 98 s.", "r²SCAN relaxation (3 atoms, 6×6×6 k-mesh, spin-polarised, 5 steps): 9 s on 4 vCPUs (AMD EPYC).", "r²SCAN single point with band energies, 3 runs (6 atoms, spin-polarised): from 5 s (75 k-points, bands at 10 k-points) to 11 s (405 k-points, bands at 61 k-points) on 4 vCPUs (AMD EPYC), summing to 23 s.", "r²SCAN+SOC single point with band energies (6 atoms, 75 k-points, bands at 10 k-points): 12 s on 4 vCPUs (AMD EPYC).", "r²SCAN+SOC single point with band energies (6 atoms, 75 k-points, with a search for the band edges over many further k-points): 7 s on 16 vCPUs (AMD EPYC).", "Together these used 11 vCPU-minutes."]}}